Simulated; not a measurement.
{"title": "Diffusion of Ca through Cu, by vacancies", "series": ["Ca in elemental metals, on the host's site", "Guests in Cu, on the host's site"], "method": "Plane-wave PAW DFT in our DFT code, in a neutral periodic cell of the ideal crystal, of fixed size, at 0 K, with no zero-point energy or spin–orbit coupling. The learned potential PET-MAD-S 1.6 proposed starting structures, and gives none of the values. r²SCAN relaxed them with quicker settings: a 2×2×2 k-mesh, a smearing of 0.2 eV, coarser grids, larger cores for a host's late metals, and plane waves that fade out around 390 eV. r²SCAN's energies are single points at those structures, on a 6×6×6 mesh (interpolated from a coarser one) with that cutoff at 450 eV and a search for lower electronic and magnetic states, and are extrapolated from a smearing of 0.1 eV to none. PBEsol, RPBE and optB86b-vdW gave single points on the coarse mesh, with spin only where r²SCAN has moments and with those structures stretched to each one's own lattice, and take r²SCAN's correction for the mesh.", "search": "The potential found 3 forms and tried 18 paths between them. r²SCAN then made 4 relaxations, screened the saddles that could matter by single points, and made 3 climbing-image elastic bands, from bent starts. No saddle's vibrations were calculated. The search allows one vacancy, within 4.6 Å of the guest, and at most one host atom on a wrong site, so it leaves out clusters of vacancies. This is diffusion through the perfect lattice, while in a real film grain boundaries are often much faster.", "definitions": "The migration barrier is the highest saddle of the lowest path found on which the guest can travel without end, over the defect's lowest form. The pair has to travel as a whole, so the vacancy must also get round the guest, or leave it and come back. A binding energy is positive where the two attract. The activation energies are the highest saddle over the lone guest on its site, with and without the cost of making the vacancy, and hold at low temperature while few guests are paired. But where a vacancy costs less than the binding energy, most guests on these sites are paired in equilibrium, so the one with equilibrium vacancies counts from the pair, and equals the migration barrier. Clusters aren't allowed for. A guest that prefers another sort of site has to pay that difference too. A removed host atom joins the host. A relaxation volume is by how much the defect would swell a free crystal, and directions are on the conventional cell's three axes.", "known_errors": "Against measurements, the main method's activation energies were 7% off on average (0.23 eV, and at worst 32% too low, for Pt in Pt) for self-diffusion in 9 metals, and 6% off on average (0.22 eV, and at worst 17% too high, for Al in Zr) for 14 solutes in Ni, W, Ti and Zr. Differences between guests in one host were off by 0.28 eV, which is 74% of their mean size, and 10 of the 11 over 0.3 eV had the right sign. That misses our mark for the differences. The barrier wasn't checked apart from the other terms. In tests, a final mesh 1.6 times as dense moved 9 barriers by 0.01 eV on average (0.4% of their size, and 0.03 eV at most), and 21 vacancies' formation energies by 0.03 eV on average (1.4% of their size, and 0.13 eV at most). Cells of twice the size moved 14 barriers by 0.09 eV on average (3.0% of their size, and 0.39 eV at most), and 12 vacancies' formation energies by 0.07 eV on average (2.3% of their size, and 0.29 eV at most). VASP in our DFT code's place moved 7 barriers by 0.01 eV on average (0.3% of their size, and 0.02 eV at most), and 4 vacancies' formation energies by 0.01 eV on average (0.3% of their size, and 0.02 eV at most). The search can miss a lower path or form. Of 53 routes that a test searched again, twice as hard and with other potentials, 4 ended with a saddle or a resting form over 0.1 eV lower, and 2 with one that much higher, by up to 23% of the barrier. Binding energies are less sure in proportion. The denser mesh moved 7 of them by 0.03 eV on average (9% of their size, and 0.06 eV at most), and the larger cells moved 10 by 0.04 eV (10%, and 0.14 eV at most).", "host": {"name": "Cu", "structure": "face-centred cubic", "space_group": "Fm-3m (225)", "r²SCAN lattice constants, Å": [3.576, 3.576, 3.576], "r²SCAN bulk modulus, GPa": 162, "supercell": "108 sites, at least 10.73 Å from their images"}, "values": {"migration barrier, eV": {"r²SCAN": 0.95, "PBEsol": 0.95, "RPBE": 0.78, "optB86b-vdW": 0.83}, "vacancy's formation energy, eV": {"r²SCAN": 1.16, "PBEsol": 1.25, "RPBE": 0.96, "optB86b-vdW": 1.14}, "activation energy with equilibrium vacancies, eV": {"r²SCAN": 1.34, "PBEsol": 1.46, "RPBE": 1.1, "optB86b-vdW": 1.31}, "binding energy of the lowest pair, eV": {"r²SCAN": 0.76, "PBEsol": 0.74, "RPBE": 0.64, "optB86b-vdW": 0.67}, "activation energy at a fixed concentration of vacancies, eV": {"r²SCAN": 0.18, "PBEsol": 0.21, "RPBE": 0.13, "optB86b-vdW": 0.17}, "r²SCAN binding energy of a pair 4.38 Å apart, partly with the quicker settings, eV": 0.02, "the path's highest hop that moves the guest": {"in which": "an atom of Cu moves 2.34 Å and the guest moves 1.02 Å", "its top over the lowest pair, eV": {"r²SCAN": 0.95, "PBEsol": 0.95, "RPBE": 0.78, "optB86b-vdW": 0.83}}, "directions": "That barrier is for travel in all three dimensions.", "agreement": "r²SCAN, PBEsol, RPBE and optB86b-vdW put the migration barrier from 0.78 to 0.95 eV, a spread of 18% of r²SCAN's value."}, "rates": {"about": "Each is log₁₀ of a rate in s⁻¹, as ν exp(−E/kT) with that functional's energy. ν is 3.5 THz, the frequency in a sine-shaped well of the limiting hop's r²SCAN height, length and mass. That leaves out the entropy and the number of equivalent hops, which can add two or more decades, and an error of 0.1 eV is 0.75 decades at 400 °C.", "one pair's passages over the highest saddle": {"100 °C": {"r²SCAN": -0.2, "PBEsol": -0.3, "RPBE": 2.1, "optB86b-vdW": 1.3}, "400 °C": {"r²SCAN": 5.5, "PBEsol": 5.4, "RPBE": 6.7, "optB86b-vdW": 6.3}, "800 °C": {"r²SCAN": 8.1, "PBEsol": 8.1, "RPBE": 8.9, "optB86b-vdW": 8.6}}, "one guest atom's, with equilibrium vacancies": {"100 °C": {"r²SCAN": -5.6, "PBEsol": -7.2, "RPBE": -2.3, "optB86b-vdW": -5.1}, "400 °C": {"r²SCAN": 2.5, "PBEsol": 1.6, "RPBE": 4.3, "optB86b-vdW": 2.8}, "800 °C": {"r²SCAN": 6.2, "PBEsol": 5.7, "RPBE": 7.4, "optB86b-vdW": 6.4}}}, "the lowest form, in r²SCAN": {"form": "The guest lies off the sites, 1.04 Å from the nearest. Empty sites: Cu (1.0 Å from the guest), Cu (1.5 Å from the guest).", "guest's nearest atoms' distances, Å": {"Cu": [2.54, 2.54, 2.54, 2.54, 2.8, 2.8, 2.94, 2.94, 3.15, 3.15, 3.15, 3.15]}, "guest's Bader charge, e": 1.28, "guest's Bader volume, Å³": 11.9, "guest's moment, μB": 0.0, "relaxation volume, Å³": 10.2, "atoms around the guest (x y z from it, Å)": "Cu 1.20 -2.07 -0.86; Cu 1.20 2.07 -0.86; Cu -0.86 2.07 1.20; Cu -0.86 -2.07 1.20; Cu -2.57 0.00 1.11; Cu 1.11 0.00 -2.57; Cu -0.77 0.00 2.84; Cu 2.84 0.00 -0.77; Cu -0.69 1.79 -2.50; Cu -2.50 -1.79 -0.69; Cu -0.69 -1.79 -2.50; Cu -2.50 1.79 -0.69; Cu 2.80 -1.78 1.02; Cu 1.02 1.78 2.80; Cu 2.80 1.78 1.02; Cu 1.02 -1.78 2.80; Cu -2.46 0.00 -2.46"}, "the highest saddle, in r²SCAN": {"on a hop in which": "an atom of Cu moves 2.34 Å and the guest moves 1.02 Å", "guest's nearest atoms' distances, Å": {"Cu": [2.6, 2.61, 2.61, 2.64, 2.68, 2.7, 2.78, 2.78, 2.78, 2.8, 2.86, 2.87, 3.29, 3.36]}, "guest's Bader charge, e": 1.23, "guest's Bader volume, Å³": 11.1, "guest's moment, μB": 0.0, "relaxation volume, Å³": 12.1, "atoms around the guest (x y z from it, Å)": "Cu -0.29 -1.96 1.69; Cu 1.69 -1.97 -0.29; Cu 1.70 1.97 -0.20; Cu -0.37 2.00 1.69; Cu 1.65 0.02 -2.11; Cu -2.14 0.01 1.63; Cu -2.07 -1.84 -0.22; Cu -0.20 -1.83 -2.08; Cu -0.19 1.85 -2.07; Cu -2.08 1.86 -0.23; Cu 1.59 0.76 2.25; Cu -2.01 0.01 -2.04; Cu 3.29 0.03 -0.19; Cu -0.36 -0.01 3.34"}, "path": {"about": "Energies here are r²SCAN's with the quicker settings, over form A, which is the lowest with the final ones. These hops can be repeated without end, and each round advances the guest by 1.26 Å along [0 1 1] on average.", "forms": {"A": {"energy, eV": 0.0, "form": "The guest lies off the sites, 1.04 Å from the nearest. Empty sites: Cu (1.0 Å from the guest), Cu (1.5 Å from the guest)."}, "B": {"energy, eV": 0.75, "form": "The guest is on a site of Cu, 0.03 Å from its centre. Empty site: Cu (4.4 Å from the guest)."}}, "hops": [{"from": "A", "to": "B", "in which": "an atom of Cu moves 2.34 Å and the guest moves 1.02 Å", "top, eV": 0.97}, {"from": "B", "to": "A", "in which": "an atom of Cu moves 2.36 Å and the guest moves 1.47 Å", "top, eV": 0.97}]}, "run_times": ["r²SCAN relaxation of the perfect supercell, in our DFT code (108 atoms): 44 s on 16 vCPUs (AMD EPYC).", "r²SCAN single points at the full cutoff, on the fine mesh with a search for lower electronic states, and on the coarse mesh, in our DFT code, 2 runs (107 to 108 atoms): 1,028 to 1,082 s each on 16 vCPUs (AMD EPYC).", "single points in PBEsol, RPBE, optB86b-vdW, in our DFT code, 2 runs (107 to 108 atoms): 155 to 160 s each on 8 vCPUs (AMD EPYC).", "relaxations of a reference crystal or molecule in each functional, in our DFT code, 4 runs (1 to 4 atoms): 7 to 19 s each on 8 vCPUs (AMD EPYC, Intel Xeon 6975P-C).", "a search for forms and paths with the learned potential PET-MAD-S 1.6, which only proposes structures (107 atoms): 303 s on 8 vCPUs (AMD EPYC).", "a stretch of the search for the lowest path, which is many r²SCAN relaxations and elastic bands, in our DFT code (107 atoms): 69 s on one H100.", "r²SCAN single points at the full cutoff, on the fine mesh with a search for lower electronic states, and on the coarse mesh, in our DFT code, 3 runs (107 to 108 atoms): 37 to 43 s each on one H100.", "single points in PBEsol, RPBE, optB86b-vdW, in our DFT code, 2 runs (107 to 108 atoms): 19 to 20 s each on one H100.", "a search for single sites' forms with the learned potential PET-MAD-S 1.6, which only proposes structures, 2 runs (107 to 108 atoms): 76 to 131 s each on 4 vCPUs (AMD EPYC).", "r²SCAN relaxations of one site, in our DFT code, 2 runs (107 to 108 atoms): 48 to 90 s each on 8 vCPUs (AMD EPYC, Intel Xeon 6975P-C)."]}